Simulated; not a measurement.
{"film": "amorphous In–Ga–Zn oxide (In:Ga:Zn = 5:1:3)", "defect": "none", "method": "Plane-wave PAW DFT in VASP 6.6.1, with the potentials In_d, Ga_d_GW, Zn, O and H, at 450 eV, in a periodic amorphous cell of about 72 metal atoms, made self-consistent at the one k-point (¼, ¼, ¼). Each run begins with a rough one in PBEsol, which in a charged cell gives a BRMIX warning, as it starts from neutral atoms. Every run is a single point at a structure that r²SCAN relaxed in our DFT code, in a cell that a learned potential had quenched. r²SCAN and LAK are meta-GGAs, and HSE06 is a screened hybrid. A quadrupole coupling, as NMR sees it, is C_Q = eQV_zz/h, where V_zz is the largest principal value in size of the electric field gradient at the nucleus, with the atoms at rest and no spin. η is that tensor's asymmetry, from 0 to 1, and near 1 the sign of C_Q means little. Q is 2.85783 for ²H, −25.58 for ¹⁷O, 772 for ¹¹⁵In, 107 for ⁷¹Ga and 122 for ⁶⁷Zn, in mb (Pyykkö, Mol. Phys. 116, 1328, 2018), the last good to 8%. The cores are frozen, so their polarisation is left out. Semicore r²SCAN frees the s and p shells under the metals' d shells, with their _sv_GW potentials at 520 eV. In, Ga and Zn count as bonded to O within 2.65, 2.35 and 2.5 Å, and to H within 2.45, 2.2 and 2.25, and H to O within 1.3.", "film's_making": "The film is modelled by 6 cubic, periodic and stoichiometric cells of 168 atoms, with no surface and no hydrogen of their own. A learned potential cooled each from a melt, at 10 K/ps from 1,900 to 700 K, at no pressure. 2 more of this film's cells were dropped for beginning to crystallise. r²SCAN relaxed the cells to zero pressure, though a cube keeps a shear stress of about 1 GPa, and aged them: it put a vacancy (neutral, and +2) or a proton at each O, or a hydride beside each metal atom, relaxed, undid that and relaxed again, and kept any form that was over 0.04 eV lower with no O–O or metal–metal bond. A wider search can still find lower ones. A sputtered or ALD film isn't made so, and its structure may differ.", "known_errors": "Against PySCF's r²SCAN with all electrons in 11 small molecules, the gradients at In, Ga and Zn were on average 10 to 12% too small with the usual potentials, and 2 to 4% with semicore ones, which free the next s and p shells. With either they were about 4% too small at O, and 3% too large at H. In four cells of amorphous InGaZnO₄, semicore potentials raised In's by 10%, Ga's by 9% and Zn's by 4%. No value here is corrected for that. In five defects' cells with the usual potentials, a cutoff of 600 eV or four k-points moved an element's in r²SCAN by under 1% on average. No larger cell was tried, and no second code has repeated a film.", "lab_check": "Against seven measured couplings of Zn, Ga and O in crystalline oxides and hydroxides, r²SCAN's median miss was 20%, which misses our bar of 15%, LAK's 20% and HSE06's 18%. r²SCAN's were 20 to 26% too small at three Ga, 43% at the one Zn, and up to 17% too large at three O. With semicore potentials, which we tried afterwards, its median miss was 18%. We found none at In or H, or in a film.", "series": "Quadrupole couplings: perfect cells of amorphous In–Ga–Zn oxide (In:Ga:Zn = 5:1:3)", "cell": {"name": "cell 4", "atoms": "In40 Ga8 Zn24 O96", "side_Å": 13.02, "film's_density_g/cm³": 6.31}, "¹¹⁵In": {"columns": "the atom (and its neighbours), its shortest and longest bonds in Å, C_Q in MHz in r²SCAN, LAK, HSE06 and semicore r²SCAN, and η in r²SCAN", "rows": ["0 (5 O) 1.99 2.46 -398 -395 -420 -418 0.50", "1 (6 O) 2.07 2.50 -266 -264 -279 -280 0.88", "2 (6 O) 2.04 2.41 192 191 201 187 0.83", "3 (6 O) 2.11 2.33 222 220 231 222 0.60", "4 (6 O) 2.06 2.29 -175 -176 -183 -182 0.93", "5 (6 O) 2.07 2.41 -166 -164 -175 -180 0.81", "6 (6 O) 2.11 2.39 -96 -95 -101 -98 0.55", "7 (6 O) 2.07 2.54 212 211 223 -224 0.97", "8 (5 O) 2.03 2.25 -304 -302 -323 -325 0.30", "9 (5 O) 2.07 2.17 269 265 284 293 0.65", "10 (5 O) 2.04 2.20 414 408 435 460 0.48", "11 (5 O) 2.06 2.22 269 265 284 297 0.98", "12 (5 O) 2.08 2.37 158 155 168 187 0.46", "13 (5 O) 2.03 2.27 -211 -210 -223 -234 0.75", "14 (5 O) 2.04 2.40 -293 -291 -312 -314 0.39", "15 (6 O) 2.14 2.27 65 65 67 72 0.51", "16 (5 O) 2.01 2.53 187 186 198 189 0.82", "17 (5 O) 2.10 2.17 232 229 243 262 0.26", "18 (6 O) 2.07 2.37 260 257 273 276 0.89", "19 (5 O) 2.08 2.13 174 171 185 185 0.83", "20 (6 O) 2.11 2.34 -181 -180 -190 -189 0.12", "21 (5 O) 2.02 2.28 -165 -164 -175 -170 0.82", "22 (6 O) 2.09 2.40 -292 -290 -308 -307 0.68", "23 (6 O) 2.13 2.32 115 113 120 116 0.71", "24 (6 O) 2.09 2.37 232 231 242 239 0.49", "25 (5 O) 2.05 2.22 174 172 184 200 0.88", "26 (6 O) 2.10 2.48 151 150 157 158 0.81", "27 (6 O) 2.17 2.34 105 105 109 -114 0.77", "28 (5 O) 2.11 2.29 -172 -171 -181 -181 0.60", "29 (6 O) 2.09 2.35 -125 -124 -132 -126 0.68", "30 (5 O) 2.12 2.22 -185 -182 -197 -190 0.24", "31 (6 O) 2.13 2.47 228 226 241 246 0.45", "32 (6 O) 2.05 2.46 164 163 172 163 0.39", "33 (5 O) 2.07 2.21 163 159 172 173 0.51", "34 (6 O) 2.04 2.48 -334 -331 -352 -355 0.93", "35 (5 O) 2.07 2.17 195 192 204 216 0.93", "36 (6 O) 2.04 2.41 -351 -349 -372 -371 0.14", "37 (5 O) 2.06 2.35 160 158 168 162 0.80", "38 (6 O) 2.14 2.45 -85 -85 -89 -91 0.33", "39 (6 O) 2.10 2.34 -155 -155 -161 -165 0.71"], "mean_size_of_C_Q_MHz": {"all": {"r²SCAN": 207, "LAK": 205, "HSE06": 218, "semicore r²SCAN": 220}, "the 18 with 5 O": {"r²SCAN": 229, "LAK": 226, "HSE06": 242, "semicore r²SCAN": 248}, "the 22 with 6 O": {"r²SCAN": 190, "LAK": 188, "HSE06": 199, "semicore r²SCAN": 198}}}, "⁷¹Ga": {"columns": "the atom (and its neighbours), its shortest and longest bonds in Å, C_Q in MHz in r²SCAN, LAK, HSE06 and semicore r²SCAN, and η in r²SCAN", "rows": ["40 (4 O) 1.84 1.87 -10.7 -10.7 -11.1 -12.0 0.47", "41 (5 O) 1.84 2.06 -14.5 -14.6 -15.0 -15.0 0.31", "42 (4 O) 1.84 1.88 18.5 18.5 19.3 20.1 0.81", "43 (4 O) 1.82 1.91 14.3 14.5 14.9 16.0 0.51", "44 (4 O) 1.79 1.93 -20.6 -20.7 -21.5 -22.4 0.66", "45 (4 O) 1.82 1.89 -16.2 -16.2 -16.9 -17.4 0.74", "46 (4 O) 1.84 1.90 -8.3 -8.2 -8.7 -9.3 0.43", "47 (6 O) 1.94 2.20 14.9 15.0 15.2 15.9 0.46"], "mean_size_of_C_Q_MHz": {"all": {"r²SCAN": 14.8, "LAK": 14.8, "HSE06": 15.3, "semicore r²SCAN": 16.0}, "the 6 with 4 O": {"r²SCAN": 14.8, "LAK": 14.8, "HSE06": 15.4, "semicore r²SCAN": 16.2}}}, "⁶⁷Zn": {"columns": "the atom (and its neighbours), its shortest and longest bonds in Å, C_Q in MHz in r²SCAN, LAK, HSE06 and semicore r²SCAN, and η in r²SCAN", "rows": ["48 (4 O) 1.89 2.10 -26.5 -26.9 -27.7 -27.1 0.22", "49 (4 O) 1.96 2.05 -7.3 -7.5 -7.6 -8.1 0.38", "50 (4 O) 1.92 2.11 25.5 26.1 25.9 25.6 0.07", "51 (4 O) 1.93 2.03 21.8 22.3 22.3 21.7 0.43", "52 (4 O) 1.91 2.04 -20.2 -20.4 -21.2 -20.2 0.14", "53 (4 O) 1.94 2.01 15.4 15.6 15.6 16.2 0.11", "54 (4 O) 1.94 2.06 21.5 22.1 21.8 22.2 0.14", "55 (4 O) 1.95 2.17 29.3 29.9 29.7 30.7 0.45", "56 (4 O) 1.93 2.01 13.1 13.3 -13.5 13.7 0.97", "57 (4 O) 1.86 2.23 37.8 38.6 38.5 38.9 0.16", "58 (4 O) 1.86 2.10 -28.2 -28.4 -29.5 -28.5 0.17", "59 (4 O) 1.91 2.06 17.5 17.9 17.9 17.8 0.90", "60 (4 O) 1.91 2.07 17.8 18.1 18.2 18.4 0.47", "61 (4 O) 1.92 2.17 21.4 21.8 22.0 22.0 0.67", "62 (5 O) 1.90 2.42 -26.0 -26.5 -27.0 -27.4 0.57", "63 (4 O) 1.93 2.06 -23.7 -24.1 -24.8 -24.2 0.48", "64 (4 O) 1.94 2.24 25.1 25.7 25.4 26.1 0.32", "65 (4 O) 1.94 1.98 16.6 17.0 17.0 17.4 0.82", "66 (4 O) 1.94 2.07 19.1 19.5 19.5 19.4 0.30", "67 (5 O) 1.95 2.19 21.4 21.7 21.5 22.5 0.74", "68 (4 O) 1.91 2.31 35.0 35.8 35.8 36.6 0.77", "69 (4 O) 1.92 1.99 16.7 17.1 17.0 17.2 0.54", "70 (5 O) 1.98 2.08 21.7 22.1 21.8 21.9 0.53", "71 (4 O) 1.91 2.03 -17.5 -17.8 -18.0 -18.2 0.58"], "mean_size_of_C_Q_MHz": {"all": {"r²SCAN": 21.9, "LAK": 22.3, "HSE06": 22.5, "semicore r²SCAN": 22.6}, "the 21 with 4 O": {"r²SCAN": 21.8, "LAK": 22.2, "HSE06": 22.3, "semicore r²SCAN": 22.4}, "the 3 with 5 O": {"r²SCAN": 23.0, "LAK": 23.5, "HSE06": 23.4, "semicore r²SCAN": 23.9}}}, "¹⁷O": {"columns": "the atom (and its neighbours), its shortest and longest bonds in Å, C_Q in MHz in r²SCAN, LAK, HSE06 and semicore r²SCAN, and η in r²SCAN", "rows": ["72 (In3Ga) 1.97 2.40 -2.53 -2.42 -2.64 -2.52 0.59", "73 (In2GaZn) 2.02 2.40 4.65 4.29 4.94 4.67 0.42", "74 (In2GaZn) 1.90 2.23 2.14 1.99 2.26 2.14 0.69", "75 (InGa2) 1.87 2.15 4.71 4.31 4.96 4.71 0.09", "76 (InZn3) 1.96 2.20 -2.16 2.10 -2.32 -2.16 1.00", "77 (InGa2) 1.86 2.09 6.49 6.15 6.68 6.50 0.35", "78 (InGaZn2) 1.90 2.24 2.49 2.38 2.61 2.50 0.82", "79 (In3Zn) 1.93 2.26 2.46 2.36 2.61 2.47 0.07", "80 (In2Zn) 1.98 2.12 5.64 5.17 5.92 5.64 0.73", "81 (In2Zn2) 2.00 2.21 -3.16 -2.94 -3.34 -3.13 0.42", "82 (In3) 1.99 2.11 -4.00 -3.67 -4.23 -3.99 0.74", "83 (In3Zn) 2.05 2.48 2.36 2.22 2.48 2.35 0.52", "84 (In2Zn2) 1.91 2.50 -2.67 -2.62 -2.67 -2.67 0.59", "85 (In2Zn) 1.90 2.14 4.42 4.03 4.74 4.43 0.66", "86 (InGaZn) 1.86 2.13 4.72 4.37 4.94 4.71 0.49", "87 (In2Zn2) 1.94 2.26 -0.77 -0.77 -0.86 -0.77 0.75", "88 (In4) 2.12 2.29 4.06 3.72 4.31 4.07 0.28", "89 (In2Ga) 1.84 2.11 4.46 3.95 4.81 4.47 0.56", "90 (In3Zn) 1.99 2.34 -1.87 -1.70 -2.02 -1.87 0.88", "91 (In3Ga) 1.86 2.46 3.15 2.96 3.29 3.15 0.75", "92 (In3) 2.05 2.11 5.95 5.46 6.26 5.94 0.25", "93 (In3Zn) 2.10 2.14 -2.95 -2.76 -3.15 -2.92 0.56", "94 (In2Ga) 1.82 2.13 5.49 5.11 5.75 5.49 0.48", "95 (In3Zn) 2.02 2.24 1.38 1.28 1.53 1.37 0.85", "96 (In2Zn2) 2.06 2.14 -1.73 -1.54 -1.97 -1.72 0.86", "97 (In2Zn) 1.91 2.09 4.13 3.80 4.39 4.13 0.10", "98 (Zn4) 1.92 2.03 1.66 1.60 1.71 1.66 0.40", "99 (GaZn2) 1.82 2.00 4.46 4.14 4.62 4.47 0.76", "100 (In4) 2.11 2.32 3.18 2.97 3.36 3.18 0.58", "101 (In2GaZn) 1.89 2.42 3.82 3.63 4.02 3.81 0.35", "102 (In4) 2.14 2.47 -3.48 -3.30 -3.66 -3.47 0.87", "103 (InGaZn) 1.85 2.10 4.65 4.43 4.83 4.65 0.74", "104 (In3Zn) 2.06 2.23 1.06 -0.93 1.25 1.07 1.00", "105 (In3) 2.04 2.14 4.23 3.89 4.46 4.23 0.91", "106 (InGaZn) 1.84 2.18 5.47 5.07 5.67 5.48 0.41", "107 (In3Zn) 1.94 2.31 2.73 2.51 2.79 2.70 0.71", "108 (In2Zn2) 1.89 2.29 1.85 1.65 2.01 1.86 0.39", "109 (In2GaZn) 1.92 2.21 1.55 1.50 1.60 1.55 0.49", "110 (In3Zn) 2.10 2.33 -2.03 -1.84 -2.23 -2.01 0.57", "111 (InGaZn2) 1.84 2.12 -2.48 -2.28 -2.66 -2.50 0.84", "112 (In2Ga) 1.84 2.14 5.71 5.23 5.98 5.70 0.32", "113 (In2Zn2) 1.95 2.40 2.54 2.44 2.63 2.54 0.68", "114 (In3Zn) 1.97 2.28 2.32 2.30 2.34 2.30 0.76", "115 (In2Zn2) 1.91 2.34 3.99 3.69 4.20 4.01 0.47", "116 (In4) 2.15 2.39 -2.59 -2.35 -2.80 -2.58 0.90", "117 (In2Zn2) 1.91 2.25 -2.37 -2.25 -2.54 -2.36 0.81", "118 (In2GaZn) 1.96 2.53 2.69 2.60 -2.79 2.68 0.95", "119 (In3Zn) 1.94 2.23 -2.09 -1.99 -2.12 -2.07 0.82", "120 (InGaZn2) 1.88 2.48 -1.46 -1.34 -1.56 -1.47 0.50", "121 (In4) 2.14 2.45 2.44 -2.25 2.62 2.44 0.98", "122 (In2Zn2) 1.91 2.17 1.99 1.91 2.12 1.98 0.37", "123 (In2GaZn) 1.95 2.34 -2.02 -1.93 -2.07 -2.00 0.40", "124 (In3) 2.03 2.11 5.86 5.43 6.12 5.86 0.68", "125 (In3Zn) 2.08 2.15 1.69 1.54 1.86 1.70 0.83", "126 (In2Zn2) 1.99 2.23 -2.63 -2.49 -2.87 -2.63 0.93", "127 (In2Zn) 1.97 2.07 5.05 4.64 5.28 5.03 0.49", "128 (In3Zn) 1.95 2.29 1.32 1.34 1.41 1.32 0.36", "129 (InZn3) 1.93 2.16 -2.32 -2.26 -2.38 -2.31 0.79", "130 (In2Zn2) 1.98 2.24 1.53 -1.52 1.68 1.55 1.00", "131 (In3Zn) 1.96 2.41 2.96 2.82 3.08 2.93 0.81", "132 (In3Zn) 2.03 2.34 -1.39 1.32 -1.52 -1.40 0.97", "133 (In3) 2.06 2.10 4.86 4.45 5.17 4.86 0.48", "134 (In4) 2.12 2.17 -1.36 -1.28 -1.44 -1.34 0.11", "135 (InGaZn2) 1.87 2.31 3.73 3.50 3.88 3.73 0.24", "136 (In3Zn) 2.07 2.22 -2.36 -2.28 -2.39 -2.34 0.67", "137 (In2Zn2) 1.93 2.26 -1.93 -1.79 -1.99 -1.91 0.76", "138 (In2Ga) 1.85 2.12 6.00 5.50 6.28 5.99 0.43", "139 (In3) 2.08 2.14 -4.98 -4.54 -5.26 -4.98 0.93", "140 (In3) 2.07 2.12 3.75 3.52 3.96 3.73 0.18", "141 (In3Zn) 1.99 2.54 -2.73 -2.56 -2.87 -2.71 0.92", "142 (In2GaZn) 1.90 2.35 2.63 2.46 2.74 2.63 0.48", "143 (In4) 2.18 2.33 2.14 1.98 2.30 2.14 0.45", "144 (GaZn2) 1.84 1.98 4.53 4.29 4.65 4.54 0.85", "145 (In3Zn) 1.98 2.26 2.40 2.33 2.40 2.38 0.70", "146 (In3Zn) 1.99 2.25 -1.67 -1.66 -1.66 -1.66 0.88", "147 (In2Zn2) 1.95 2.20 -1.80 -1.72 -1.90 -1.78 0.87", "148 (In2Zn) 1.86 2.07 4.01 3.66 4.27 4.00 0.44", "149 (In2GaZn) 1.86 2.41 -3.70 -3.52 -3.81 -3.71 0.39", "150 (In2Zn2) 1.94 2.37 2.37 2.29 2.48 2.37 0.61", "151 (In2Ga) 2.00 2.09 3.16 2.97 3.28 3.16 0.70", "152 (InGaZn2) 1.83 2.31 2.61 2.48 2.62 2.59 0.55", "153 (In3Zn) 2.07 2.18 -2.19 -2.03 2.36 -2.18 0.98", "154 (In2Zn) 1.92 2.06 4.62 4.26 4.84 4.61 0.47", "155 (In3Zn) 1.98 2.17 1.75 1.57 1.87 1.73 0.36", "156 (In4) 2.13 2.28 -1.04 -0.96 -1.10 -1.04 0.14", "157 (In3Zn) 1.98 2.46 -2.86 -2.69 -2.98 -2.84 0.99", "158 (In2Zn2) 1.95 2.35 2.30 2.06 2.46 2.29 0.69", "159 (In2Zn) 1.94 2.10 4.03 3.75 4.25 4.03 0.42", "160 (In3Ga) 2.13 2.20 -1.79 -1.67 -1.88 -1.79 0.29", "161 (Ga2Zn) 1.79 1.94 5.86 5.46 6.06 5.86 0.14", "162 (In2GaZn) 1.93 2.37 -2.06 -1.97 -2.11 -2.06 0.23", "163 (In2Zn2) 1.99 2.23 2.93 2.75 3.06 2.93 0.39", "164 (In4) 2.12 2.19 2.60 2.48 2.69 2.60 0.69", "165 (In3Ga) 1.85 2.41 -2.73 -2.56 -2.80 -2.72 0.75", "166 (InGaZn2) 1.93 2.17 2.09 1.96 2.18 2.09 0.73", "167 (In3) 2.03 2.17 4.63 4.17 4.95 4.63 0.74"], "mean_size_of_C_Q_MHz": {"all": {"r²SCAN": 3.09, "LAK": 2.88, "HSE06": 3.24, "semicore r²SCAN": 3.08}, "the 28 with 3 metals": {"r²SCAN": 4.85, "LAK": 4.48, "HSE06": 5.09, "semicore r²SCAN": 4.85}, "the 68 with 4 metals": {"r²SCAN": 2.36, "LAK": 2.22, "HSE06": 2.48, "semicore r²SCAN": 2.36}}}, "run_times": ["r²SCAN ground state, with core levels and field gradients, in VASP (168 atoms): 646 s on 16 vCPUs (AMD EPYC).", "LAK ground state, with core levels and field gradients, in VASP (168 atoms): 1,178 s on 16 vCPUs (AMD EPYC).", "HSE06 ground state, with core levels and field gradients, in VASP (168 atoms): 2,788 s on 16 vCPUs (AMD EPYC).", "semicore r²SCAN ground state, with core levels and field gradients, in VASP (168 atoms): 2,823 s on 16 vCPUs (AMD EPYC)."]}